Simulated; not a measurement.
{"formula": "MgRhZn2", "space_group": "I4/mmm", "property": "electric field gradients and quadrupole couplings", "method": {"name": "r²SCAN", "program": "dft", "known_error": "In our tests on 74 crystals, 83 quadrupole couplings of various elements lay typically 10% from the measured ones, and within 25% four times in five, though small ones can be far off."}, "notes": ["The gradients are for atoms at rest. Vzz is the tensor's principal value of largest size. A coupling is the size of eQVzz/h, for the isotope's tabulated quadrupole moment Q (Stone, IAEA, INDC(NDS)-0833, 2021)."], "caution": "Some of these results are doubtful; see the notes after them.", "structure": {"cell": {"a": 3.748, "c": 8.119}, "sites": [["Mg", "2a", 0, 0, 0], ["Rh", "2b", 0, 0, 0.5], ["Zn", "4d", 0, 0.5, 0.25]], "relaxed_in": "r²SCAN", "starting_structure": "a calculated one from the Alexandria database"}, "values": {"sites": {"Mg": {"Vzz_1e21_V_per_m2": 1.83, "asymmetry": 0.0, "isotope": "25Mg", "quadrupole_coupling_size_MHz": 8.83, "highest_NQR_line_MHz": 2.65}, "Rh": {"Vzz_1e21_V_per_m2": -6.94, "asymmetry": 0.0}, "Zn": {"Vzz_1e21_V_per_m2": -3.88, "asymmetry": 0.0, "Vzz_axis": "along c", "isotope": "67Zn", "quadrupole_coupling_size_MHz": 11.5, "highest_NQR_line_MHz": 3.44}}}, "ground_state": {"method": "r²SCAN", "program": "dft", "energy_above_hull_meV_per_atom": 18, "magnetic_order": "none"}, "notes_on_the_results": {"notes": ["At Mg and Rh, a coarser mesh of k-points may change the gradient by up to a quarter, or by 0.04 × 10²¹ V/m² where it is small.", "The remaining notes are on the crystal's structure and ground state.", "Learned potentials relaxed some other structures of this formula and put them higher, and DFT didn't calculate them, so one may still be lower."]}, "run_times": {"this_property": ["r²SCAN single point with electric field gradients (4 atoms, 18,000 k-points): 18 s on 16 vCPUs (AMD EPYC).", "r²SCAN single point with electric field gradients (4 atoms, 6,912 k-points): 22 s on 4 vCPUs (AMD EPYC).", "Together these used 6.3 vCPU-minutes."]}}